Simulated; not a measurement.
{"formula": "Cu2BeSnS4", "space_group": "I-42m", "property": "piezoelectric response", "method": {"name": "r²SCAN, from the Berry phases and stresses of strained cells, the Born charges and the vibrations at Γ, at 0 K", "program": "dft", "known_error": "In our tests of r²SCAN on three crystals like wurtzite, d₃₃ was 2 to 20% from the measured one, and a soft crystal's coefficients, or those whose electrons' and atoms' parts largely cancel, can be much further off."}, "notes": ["The coefficients are the independent ones of one domain, in Voigt's notation, with x along a and y in the plane of a and b. e is for a held strain, and d for a free crystal.", "The remaining notes are on the crystal's structure and ground state.", "The ground state's two gaps alone don't show whether spin–orbit coupling has inverted the bands.", "r²SCAN puts Cu's and Ag's filled d levels too high, so such a compound's gap is typically 0.6 to 1.1 eV too narrow, and can close."], "caution": "Some of these results are doubtful; see the notes after them.", "values": {"largest_longitudinal_e_C_per_m2": 0.12, "largest_longitudinal_d_pC_per_N": 1.2, "largest_shear_d_pC_per_N": 2.8, "size_of_hydrostatic_d_pC_per_N": 0.0, "largest_longitudinal_g_mV_m_per_N": 11.6, "largest_thickness_coupling_k2_percent": 0.1, "largest_shear_thickness_coupling_k2_percent": 0.4, "largest_clamped_film_e31f_C_per_m2": 0.14, "largest_harvesting_figure_GPa": 0.2, "e_C_per_m2": {"e14": 0.14, "e36": 0.03}, "d_pC_per_N": {"d14": 2.8, "d36": 0.5}, "elastic_constants_GPa": {"C11": 114, "C12": 70.2, "C13": 65.5, "C33": 114, "C44": 49.4, "C66": 53.1}}, "structure": {"cell": {"a": 5.23, "c": 10.712}, "sites": [["Cu", "4d", 0, 0.5, 0.25], ["Be", "2a", 0, 0, 0], ["Sn", "2b", 0, 0, 0.5], ["S", "8i", 0.2243, 0.2243, 0.1255]], "relaxed_in": "r²SCAN", "starting_structure": "a calculated one, made by putting other elements into a structure from the Materials Project or the Crystallography Open Database and relaxing it with the learned potential PET-OMat"}, "ground_state": {"method": "r²SCAN", "program": "dft", "energy_above_hull_meV_per_atom": 26, "magnetic_order": "none"}, "notes_on_the_results": {"notes": ["The longitudinal e is largest in size along (x, y, z) = (0.58, 0.58, 0.58), at +0.12 C/m². Of that, −0.66 comes from the electrons with the atoms held, and +0.78 from the atoms' shifts.", "A plate's most nearly longitudinal thickness vibration has a coupling k² of up to 0.1%, with the plate's normal along (x, y, z) = (0.57, 0.57, 0.59). Along it, the static permittivity with the cell held is 11.4, and the stiffness against stretching is 150 GPa. A shear thickness vibration's k² is up to 0.4%, with the normal along the lattice's [110]. Its motion is along (x, y, z) = (0.00, 0.00, 1.00), with an e of 0.14 C/m² in size and a stiffness at zero field of 49.4 GPa. The static permittivity along that normal is 11.9.", "In a film that its substrate holds in the plane, the transverse coefficient e₃₁,f, which is the charge on its faces for a stretch in the plane, is up to 0.14 C/m² in size, with the film's normal along a. With that normal, e₃₁,f is −0.14 C/m² for a stretch along (x, y, z) = (0.00, 0.71, −0.71), against +0.14 for one across that. Of the −0.14, +0.57 comes from the electrons with the atoms held, and −0.71 from the atoms' shifts, to which the vibration at 219 cm⁻¹ (63% S, 21% Cu and 11% Sn, by kinetic energy) gives −0.38. The harvesting figure e₃₁,f²/ε is up to 0.2 GPa, with the normal along a, where the film's relative permittivity is 11.9.", "In size, the largest longitudinal d is 1.2 pC/N, along (x, y, z) = (0.58, 0.58, 0.58). The largest voltage coefficient g of a plate with electrodes on its faces, which is d over the free crystal's permittivity, both along its normal, is 11.6 mV m/N, along (x, y, z) = (0.57, 0.57, 0.60). The largest shear coefficient of any cut is 2.8 pC/N in size, with the field along a, and the shear in the plane normal to the field. The crystal isn't polar, so an equal pressure on all sides gives no polarisation.", "The electrons' and the atoms' parts largely cancel, so e and the figures that follow from it are rough.", "Spin–orbit coupling may invert the bands, and these values, which leave it out, could then be far off."]}, "run_times": {"this_property": ["r²SCAN DFPT Γ-point phonons, permittivity and Born charges with their ground state (8 atoms, 245 k-points, 245-point k-mesh for the density and further k-points of its own for the field's response): 48 s on 16 vCPUs (AMD EPYC).", "r²SCAN single point with Berry-phase polarisation, 3 runs (8 atoms, 9×9×9 k-mesh): 45 to 70 s each on 4 vCPUs (AMD EPYC), summing to 3.1 min.", "r²SCAN single point with Berry-phase polarisation, 2 runs (8 atoms, 9×9×9 k-mesh): 28 to 33 s each on 16 vCPUs (AMD EPYC).", "Together these used 41 vCPU-minutes."]}}